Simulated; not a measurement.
{"formula": "Ba2SrBi2", "space_group": "P-3m1", "property": "refractive index and optical absorption", "method": {"name": "r²SCAN with spin–orbit coupling, by independent particles, with the shift that would give HSE06's gap without the coupling, and without excitons, local fields or phonons", "program": "dft", "known_error": "In our tests it missed 15 measured gaps of compounds of Tl, Pb or Bi by 0.4 eV on average, mostly too low, and eight refractive indices were 4% too high."}, "notes": ["Each transition is smeared by 0.1 eV, which limits how well an onset is placed.", "The remaining notes are on the crystal's structure and ground state.", "The ground state's two gaps alone don't show whether spin–orbit coupling has inverted the bands.", "Without spin–orbit coupling, the gap in r²SCAN+rVV10 of a compound of Pb, Bi or Po can be far wider than the real one, as it is in PbTe and Bi₂Te₃.", "With spin–orbit coupling a gap in r²SCAN+rVV10 is usually too narrow, unless the bands are inverted, so it needn't be nearer the real one than the gap without."], "caution": "The crystal's structure or ground state is in some doubt; see the notes after the results.", "structure": {"cell": {"a": 5.858, "c": 7.435}, "sites": [["Ba", "2d", "1/3", "2/3", 0.3042], ["Sr", "1a", 0, 0, 0], ["Bi", "2d", "1/3", "2/3", 0.796]], "relaxed_in": "r²SCAN+rVV10", "starting_structure": "a guess, made by putting other elements into another crystal's structure, and relaxing or resizing it with learned potentials"}, "values": {"refractive_index_at_long_wavelengths": 3.35, "electronic_permittivity": 11.2, "refractive_index_at_589_nm": 3.46, "refractive_index_at_589_nm_by_polarisation": {"across c": 3.45, "along c": 3.48}, "birefringence_at_long_wavelengths": 0.043, "birefringence_at_589_nm": 0.028, "abbe_number": null, "onset_of_direct_absorption_at_1_per_μm_eV": 0.72, "onset_above_band_gap_eV": 0.33, "onset_of_direct_absorption_at_10_per_μm_eV": 1.28, "direct_absorption_at_589_nm_per_μm": 31, "efficiency_of_an_ideal_solar_cell_0.5_μm_thick_by_direct_absorption_percent": 8.2}, "ground_state": {"method": "r²SCAN+rVV10", "program": "dft", "energy_above_hull_meV_per_atom": 49, "magnetic_order": "none"}, "notes_on_the_results": {"notes": ["Every transition is moved down by 0.01 eV, which without the coupling would make the least direct gap 0.54 eV, as in HSE06. The coupling narrows r²SCAN's least direct gap by 0.15 eV, to 0.41 eV, which the shift makes 0.40 eV. It narrows r²SCAN's band gap by 0.15 eV, and the same change turns the 0.54 eV in HSE06 into 0.39 eV.", "Direct absorption that is under 1 per μm, but can still matter in a thick piece, begins at the least direct gap of 0.40 eV.", "Some polarisation reaches 1 per μm at 0.53 eV, and at 0.81 eV all of them do, a spread of 0.28 eV. By axis, it is first reached at 0.81 eV across c and 0.53 eV along c.", "Up to 7 eV, the mean ε₂, smoothed by 0.1 eV, has peaks of 10 at 2.2 eV and 9.6 at 4.2 eV.", "Light of 589 nm lies above the direct gap, so the index there is the real part of a complex one, which we haven't tested and which can change fast with the wavelength. The mean index doesn't rise from 656 nm to 486, where it is 3.56 and 2.98, so it has no Abbe number.", "Sunlight (AM1.5G) offers 67.0 mA/cm² above the band gap of 0.39 eV, of which a film 500 nm thick on a mirror, with no reflection at its front, absorbs 60.7. With only the radiative loss of a perfect absorber with that gap, a film's efficiency would be 8.2%.", "Without the coupling, by the same functional and shift, absorption would reach 1 per μm at 1.04 eV, which is 0.50 eV above its band gap of 0.54 eV; the spread between polarisations would be 0.48 eV; at 589 nm the absorption would be 23 per μm and the index 3.85; a film's efficiency would be 13.2%.", "The remaining notes are on the crystal's structure and ground state.", "Another structure of this formula, one from Alexandria in space group Cmc2_1, lies 14 meV per atom below the crystal."]}, "run_times": {"this_property": ["r²SCAN single point, 2 runs (5 atoms): 6 s (48 k-points) and 7 s (240 k-points) on 4 vCPUs (AMD EPYC).", "r²SCAN single point with band energies, 2 runs (5 atoms, 135 k-points): 8 s (bands at 6 k-points) and 16 s (bands at 75 k-points) on 4 vCPUs (AMD EPYC).", "HSE06 single point with band energies (5 atoms, 100 k-points, bands at 1 k-point): 16 s on 16 vCPUs (AMD EPYC).", "r²SCAN+SOC single point with band energies (5 atoms, 100 k-points, with a search for the band edges over many further k-points): 8 s on 16 vCPUs (AMD EPYC).", "r²SCAN+SOC ground state and band symmetries (5 atoms, 144 k-points): 24 s on 16 vCPUs (AMD EPYC).", "r²SCAN+SOC single point with independent-particle optics (5 atoms, 288 k-points, 7,776-point k-mesh for the optics, 164 bands): 6.8 min on 16 vCPUs (AMD EPYC).", "r²SCAN single point with independent-particle optics (5 atoms, 288 k-points, 7,776-point k-mesh for the optics, 82 bands): 46 s on 16 vCPUs (AMD EPYC).", "r²SCAN single point with independent-particle optics (5 atoms, 144 k-points, 82 bands, k·p interpolation between the k-points): 30 s on 4 vCPUs (AMD EPYC).", "Together these used 2.3 vCPU-hours."]}}